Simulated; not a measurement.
{"formula": "Pd3Pb2Te2", "space_group": "Pmmn", "property": "Seebeck coefficient against doping and temperature", "of": {"carriers": "holes"}, "method": {"name": "Boltzmann equation at a constant relaxation time, on r²SCAN's bands with spin–orbit coupling", "program": "The DFT code and BoltzTraP2 26.3.1", "known_error": "In our tests on six undoped semimetals at 300 K, it had the wrong sign in four, and missed the measured coefficients by 9 to 177 μV/K. In later tests with the DFT code on ScAs and WSi₂, whose bands overlap by over 1 eV, it had the right signs, and missed their small coefficients by up to 7 μV/K. Our only test on a doped crystal whose bands overlap by over 0.1 eV in r²SCAN was Cu₃SbSe₄, which is really a semiconductor, and there it missed measured coefficients by up to 340 μV/K."}, "notes": ["Each mass is that of one parabolic band with as many holes and the same conductivity or Seebeck coefficient. Those are of the holes alone, and count the undoped crystal's own among them.", "The values without an axis are for grains of all orientations side by side.", "While one sign of carrier conducts, the coefficient depends on how the relaxation time changes with energy, and not on its length. The second set of values has scattering in proportion to the density of states, which in doped crystals missed measurements by more, nearly always falling short, and sometimes had the wrong sign. Among undoped semimetals it had the measured sign in CoSi, NbP, NbAs, TaAs and ScAs, but on r²SCAN's bands not in Fe₂VAl.", "Doping only moves the Fermi level in the static crystal's bands, which is crude at 10²¹ per cm³. Phonon drag and polarons are left out, and whether the crystal can be so doped or so heated isn't calculated."], "caution": "Some of these results are doubtful; see the notes after them.", "values": {"seebeck_coefficient_microvolt_per_K": null}, "structure": {"origin_choice": 2, "cell": {"a": 5.99, "b": 8.66, "c": 6.608}, "sites": [["Pd", "2a", 0.25, 0.25, 0.1943], ["Pd", "4c", 0, 0, 0], ["Pb", "2a", 0.25, 0.25, 0.7539], ["Pb", "2b", 0.25, 0.75, 0.8055], ["Te", "4e", 0.25, 0.5385, 0.3213]], "relaxed_in": "r²SCAN", "starting_structure": "a measured one from the Crystallography Open Database"}, "ground_state": {"method": "r²SCAN", "program": "dft", "energy_above_hull_meV_per_atom": 3, "magnetic_order": "none"}, "notes_on_the_results": {"notes": ["The interpolation misses further points by about 14 meV, which is more than our check allows. So the figures are only a guide, and aren't counted as this crystal's values.", "The undoped crystal's own electrons and holes change the coefficient by 10 μV/K or more up to 10²¹ per cm³ at 300 K, up to 10²¹ at 600 K and up to 10²¹ at 900 K, and the second set's often at heavier doping and lower temperature too. Those values, of which some even have their sign reversed, hang on the overlap, and on giving electrons and holes the same relaxation time. r²SCAN can close a real gap.", "The bands have an overlap of 1.20 eV, against an overlap of 1.31 eV without spin–orbit coupling. A narrow gap or an overlap can change much with the method, and these results with it.", "Within 0.3 eV of their top, the valence bands have maxima at a point near k = (0.32, 0, 0.37) (4 valleys). Here k is in the reciprocal axes of the conventional cell. Valleys with a barrier of under 15 meV between them count as one.", "BoltzTraP2 interpolated the bands from 691 k-points that symmetry leaves distinct, and misses further points in and around the overlap by about 14 meV.", "If the real crystal has a gap, even HSE06 may leave it too narrow or closed, since the structure was relaxed without one, which can move the bonds that set it.", "The undoped values hang on the overlap, and the coefficient above all on the assumption that electrons and holes have the same relaxation time.", "No doping that was calculated gives the coefficient the carriers' own sign, so they have no power factor.", "The remaining notes are on the crystal's structure and ground state.", "Its volume ends 6% larger than in the measured structure from which it began, which is beyond the usual error.", "Learned potentials relaxed some other structures of this formula and put them higher, and DFT didn't calculate them, so one may still be lower."]}, "run_times": {"this_property": ["r²SCAN+SOC single point with band energies, 7 runs (14 atoms, 160 k-points): from 68 s (bands at 30 k-points) to 3.6 min (bands at 128 k-points) on 16 vCPUs (Intel Xeon), summing to 18 min.", "BoltzTraP2, band interpolation and Boltzmann transport (14 atoms, 16 bands, 691 irreducible k-points): 14 s on 4 vCPUs (Intel Xeon).", "BoltzTraP2, band interpolation and search for valleys (14 atoms, 16 bands, 691 irreducible k-points): 10 s on 4 vCPUs (Intel Xeon).", "Together these used 4.9 vCPU-hours."]}}